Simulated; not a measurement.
{"formula": "SrAg2O2", "space_group": "I4_1/amd", "property": "band gap under pressure", "method": {"name": "r²SCAN, from cells of slightly less and more volume with the shape and atoms relaxed, at 0 K", "program": "dft", "known_error": "In our tests of r²SCAN on nine mostly stiff crystals without moments, the gap's dE/d ln V was on average 1.0 eV from the measured one and its dE/dP 7 meV per GPa, though a soft crystal's error per GPa can be many times that."}, "notes": ["The remaining notes are on the crystal's structure and ground state.", "r²SCAN puts Cu's and Ag's filled d levels too high, so such a compound's gap is typically 0.8 to 1.5 eV too narrow, and can close."], "caution": "Some of these results are doubtful; see the notes after them.", "values": {"gap_slope_with_pressure_meV_per_GPa": -3.8, "gap_slope_with_log_volume_eV": 0.25, "least_direct_gap_slope_with_log_volume_eV": 0.25, "hydrostatic_bulk_modulus_GPa": 64.8}, "structure": {"origin_choice": 2, "cell": {"a": 5.613, "c": 10.59}, "sites": [["Ag", "8c", 0, 0, 0], ["Sr", "4b", 0, 0.25, 0.375], ["O", "8e", 0, 0.25, 0.1464]], "relaxed_in": "r²SCAN", "starting_structure": "a calculated one from the Open Quantum Materials Database"}, "ground_state": {"method": "r²SCAN", "program": "dft", "energy_above_hull_meV_per_atom": 49, "band_gap_eV": 1.79, "magnetic_order": "none"}, "notes_on_the_results": {"notes": ["With 2% less and more volume (steps of 0.02 in ln V), and the shape and atoms relaxed, the pressure changes by +1.37 and −1.22 GPa, which is a bulk modulus of 64.8 GPa. Each 1% of volume changes a by 0.53% and c by −0.06%.", "The r²SCAN gap changes by −7 meV when squeezed and by +3 meV when stretched, so dE/d ln V is 0.25 eV and dE/dP is −3.8 meV per GPa. The two sides differ, so that slope is rough.", "The gap stays direct, so the least direct gap has nearly the same slope.", "A slope of under 1 eV in the volume is within the method's error, so even its sign is unsure."]}, "run_times": {"this_property": ["r²SCAN relaxation in a fixed cell, 5 runs (10 atoms, 245 k-points): from 5 s (2 steps) to 13 s (1 step) on 16 vCPUs, summing to 45 s.", "r²SCAN single point with band energies, 3 runs (10 atoms, 75 k-points): from 15 s (bands at 40 k-points) to 15 s (bands at 37 k-points) on 4 vCPUs (Intel Xeon), summing to 45 s.", "Together these used 15 vCPU-minutes."]}}